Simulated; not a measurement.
{"formula": "NaCaTaO4", "space_group": "Cmcm", "property": "electric field gradients and quadrupole couplings", "method": {"name": "r²SCAN", "program": "dft", "known_error": "In our tests on 74 crystals, 83 quadrupole couplings of various elements lay typically 10% from the measured ones, and within 25% four times in five, though small ones can be far off."}, "notes": ["The gradients are for atoms at rest. Vzz is the tensor's principal value of largest size. A coupling is the size of eQVzz/h, for the isotope's tabulated quadrupole moment Q (Stone, IAEA, INDC(NDS)-0833, 2021). A site's number counts its element's sites in the structure's order.", "Spin–orbit coupling is left out, which can move the gradients at and beside Ta. In our tests it moved some heavy elements' by next to nothing, and Bi's in Bi₂Se₃ by over half.", "The remaining notes are on the crystal's structure and ground state.", "In a wide-gap oxide of Ti, V, Nb, Ta, Mo or W, the gap in r²SCAN is typically 0 to 15% below the measured edge of absorption, by our tests."], "caution": "Some of these results are doubtful; see the notes after them.", "structure": {"cell": {"a": 6.158, "b": 9.583, "c": 7.151}, "sites": [["Na", "4c", 0, 0.3215, 0.25], ["Ca", "4a", 0, 0, 0], ["Ta", "4c", 0, 0.6482, 0.25], ["O", "8f", 0, 0.2393, 0.5431], ["O", "8g", 0.2435, 0.5305, 0.25]], "relaxed_in": "r²SCAN", "starting_structure": "a calculated one from the Open Quantum Materials Database"}, "values": {"sites": {"Na": {"Vzz_1e21_V_per_m2": -2.12, "asymmetry": 0.45, "Vzz_axis": "along c", "isotope": "23Na", "quadrupole_coupling_size_MHz": 5.33, "highest_NQR_line_MHz": 2.76}, "Ca": {"Vzz_1e21_V_per_m2": -2.04, "asymmetry": 0.89, "isotope": "43Ca", "quadrupole_coupling_size_MHz": 2.02, "highest_NQR_line_MHz": 0.395}, "Ta": {"Vzz_1e21_V_per_m2": -6.69, "asymmetry": 0.88, "isotope": "181Ta", "quadrupole_coupling_size_MHz": 513, "highest_NQR_line_MHz": 101}, "O1": {"Vzz_1e21_V_per_m2": 0.132, "asymmetry": 0.15, "isotope": "17O", "quadrupole_coupling_size_MHz": 0.082, "highest_NQR_line_MHz": 0.024}, "O2": {"Vzz_1e21_V_per_m2": -0.41, "asymmetry": 0.77, "isotope": "17O", "quadrupole_coupling_size_MHz": 0.254, "highest_NQR_line_MHz": 0.07}}}, "ground_state": {"method": "r²SCAN", "program": "dft", "energy_above_hull_meV_per_atom": 75, "magnetic_order": "none"}, "notes_on_the_results": {"notes": ["Where the asymmetry is near 1, Vzz's sign and axis say little."]}, "run_times": {"this_property": ["r²SCAN single point with electric field gradients (14 atoms, 192 k-points): 26 s on 4 vCPUs (Intel Xeon)."]}}